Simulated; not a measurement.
{"formula": "Y6RhIr5", "space_group": "Cmmm", "property": "magnetic moments under pressure", "method": {"name": "r²SCAN, from cells of slightly less and more volume with the shape and atoms relaxed, at 0 K", "program": "dft", "known_error": "In our tests of r²SCAN on three strongly magnetic metals, the net moment's fall with pressure was within 12% of the measured one in two of them, but three times too small in YFe₂, and in 29 crystals whose d ln m/d ln V was 1 or more, another meta-GGA found no magnetic order in half, and typically differed by a factor of two in the rest."}, "notes": ["The values leave out spin–orbit coupling."], "caution": "Some of these results are doubtful; see the notes after them.", "structure": {"cell": {"a": 4.818, "b": 14.461, "c": 6.87}, "sites": [["Y", "4k", 0, 0, 0.2505], ["Y", "8n", 0, 0.3331, 0.2499], ["Rh", "2b", 0.5, 0, 0], ["Ir", "2c", 0.5, 0, 0.5], ["Ir", "4i", 0, 0.1659, 0], ["Ir", "4j", 0, 0.1669, 0.5]], "relaxed_in": "r²SCAN", "starting_structure": "a calculated one from the Alexandria database"}, "values": {"log_moment_slope_with_log_volume": null, "hydrostatic_bulk_modulus_GPa": null}, "ground_state": {"method": "r²SCAN", "program": "dft", "energy_above_hull_meV_per_atom": 1, "magnetic_order": "antiferromagnetic", "kind_of_order_is_decided_in_this_method": false}, "notes_on_the_results": {"notes": ["Under pressure the cell's shape doesn't follow smoothly, so the numbers that follow may be far off, and don't count as results. With 2% less and more volume (steps of 0.02 in ln V), and the shape and atoms relaxed, in the same magnetic order, the pressure changes by +2.80 and −2.57 GPa, which is a bulk modulus of 134 GPa. Each 1% of volume changes a by 0.35%, b by 0.35% and c by 0.29%. The integral of the spin density's size, which is 0.11 μB per atom, changes by −14.15% when squeezed and by +13.52% when stretched, so d ln m/d ln V is 6.92.", "Its elastic constants didn't settle whether the structure is mechanically stable, and these results are for it with its symmetry kept.", "The remaining notes are on the crystal's structure and ground state.", "The magnetic order is undecided, since the lowest states are too close to rank with confidence. DFT often gives a metal weak moments that the real one lacks, so this one's may not be real.", "In its magnetic order, a distortion strains the crystal by up to 0.5%, which is averaged out in the structure that is given."]}, "run_times": {"this_property": ["r²SCAN relaxation in a fixed cell, 9 runs (24 atoms, 180 k-points, spin-polarised, 2 steps): 95 s to 5.7 min each on 16 vCPUs, summing to 31 min."]}}